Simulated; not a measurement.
{"formula": "Sr2NiGa2", "space_group": "C2/m", "property": "optical response and colour of a metal", "method": {"name": "r²SCAN", "program": "dft", "known_error": "In our tests on 21 metals, its reflectance near 633 nm missed the measured one by 4 percentage points in the median, but by 19 to 28 in copper, TiN and AuAl₂, and in an earlier test by 38 in VN."}, "notes": ["The spectrum is that of independent particles, without local fields or spin–orbit coupling. The free electrons' damping isn't calculated, but taken as 0.1 eV. The transitions between bands are smeared by 0.1 eV, and their lifetimes, which would smooth peaks and dips, are left out.", "A reflectance is a flat surface's at normal incidence, and the colour is that of its mirror reflection in daylight. They and ε are means over polarisations. The film is free-standing and has that mean ε, and the sunlight is AM1.5G. The sphere is far smaller than the wavelength, and a value for a range is a mean over photon energy.", "The lowest plasmon is taken as the first energy at which ε₁ rises through zero with an ε₂ under 2, or under 5 if that zero is sharp. The strongest peak of energy loss can lie far higher. Over 8 eV ε₁ often grazes zero, so the plasmon can be many eV wide, and another zero could have counted. Its energy hasn't been tested against measurement."], "values": {"unscreened_plasma_energy_of_free_electrons_eV": 3.02, "least_unscreened_plasma_energy_over_polarisations_eV": 1.83, "polarisation_of_plasmon_and_onset": "in the direction in which the crystal conducts best", "lowest_plasmon_eV": 11.43, "interband_onset_eV": null, "reflectance_percent": {"450 nm": 48, "550 nm": 55, "633 nm": 58, "650 nm": 59}, "permittivity_at_633_nm": {"ε1": -6.1, "ε2": 14}, "interband_ε2": {"0.5 eV": 69, "0.75 eV": 40, "1 eV": 27, "1.25 eV": 20, "1.5 eV": 17, "2 eV": 13, "3 eV": 6.9, "5 eV": 3.8}, "plasmonic_quality_−ε1/ε2_at_633_nm": 0.45, "colour_CIELAB": {"L*": 79, "a*": 1, "b*": 6, "C*": 6}, "sunlight_absorbed_by_an_opaque_piece_percent": 41, "daylight_through_a_10_nm_film_percent": 38, "width_of_hyperbolic_range_eV": 0.0, "absorption_of_a_small_sphere_in_water_um2_per_um3": {"400 to 700 nm": 28, "700 to 1350 nm": 6.2}, "mean_interband_ε2_from_800_to_2500_nm": 32}, "structure": {"cell": {"a": 11.778, "b": 4.286, "c": 11.214, "beta": 117.53}, "sites": [["Sr", "4i", 0.0097, 0, 0.1606], ["Sr", "4i", 0.1907, 0, 0.614], ["Ni", "4i", 0.2987, 0, 0.1599], ["Ga", "4i", 0.2954, 0, 0.9386], ["Ga", "4i", 0.496, 0, 0.6267]], "relaxed_in": "r²SCAN", "starting_structure": "a calculated one from the Alexandria database"}, "ground_state": {"method": "r²SCAN", "program": "dft", "energy_above_hull_meV_per_atom": 75, "magnetic_order": "none"}, "notes_on_the_results": {"notes": ["The free electrons' plasma energy is 3.02 eV (4.4 along b, 2.2 nearly perpendicular to the ab plane and 1.8 at 10° from a). The plasmon is given for light polarised in the direction in which the crystal conducts best. That polarisation's ε₁ first rises through zero at 4.46 eV, but with an ε₂ of 2.8 that is too damped to count as a plasmon. With such a loss a zero counts only if its width is under a fifth of its energy, and this one's width is 2.03 eV. The lowest zero that is sharp, or has little loss, is the plasmon at 11.43 eV.", "For light polarised in the direction in which the crystal conducts best, the ε₂ of the transitions between bands is already over 1 at 0.3 eV, the lowest energy that is looked at, so no onset is given. A clear window, in which it stays under 1 just above the plasmon, is looked for only where the plasmon lies under 5 eV.", "At 633 nm, by axis, ε is −9.6 + 17i perpendicular to the ab plane, −6.8 + 11i along b and −2.0 + 13i along a. Depending on the polarisation, the reflectance runs from 52 to 62%, a contrast of 11 points by the unrounded values.", "Between 0.5 and 5 eV, a small sphere of it in water absorbs with its most prominent peak at 4.28 eV, where its cross-section for each volume is 86 μm² per μm³ and ε is −1.6 + 3.9i for the polarisation that absorbs most. The sphere's plasmon needs ε₁ near −3.5 and a small ε₂.", "From 2.27 eV to 3.59 eV, ε₁ is negative for one polarisation and positive for another, and that is the widest of several such stretches. But to count as hyperbolic it has to be larger in size than ε₂ in both, and no such range is 0.05 eV wide. Within that stretch it comes nearest at 3.40 eV, where ε is −3.0 + 5.2i along b and 2.1 + 8.9i at 12° from a."]}, "run_times": {"this_property": ["r²SCAN single point with independent-particle optics (10 atoms, 288 k-points, 144-point k-mesh for the optics, 166 bands, k·p interpolation between the k-points): 67 s on 16 vCPUs (AMD EPYC)."]}}